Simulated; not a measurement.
{"formula": "KCu(HSeO3)2Cl", "space_group": "P2/c", "property": "effective masses", "method": {"name": "r²SCAN without spin–orbit coupling or phonons, as the bare bands' conductivity masses, averaged over each edge's carriers at 300 K", "program": "The DFT code and BoltzTraP2 26.3.1"}, "notes": ["A carrier's mass is the harmonic mean over directions.", "The distance to the next band is the least at one k-point, among the states within 0.1 eV of the edge.", "The moments are held in their order, which a real crystal may have lost at 300 K. Another order, even of nearly the same energy, can halve or double a heavy mass.", "Values are capped at 50 mₑ. A heavier mass is only rough, and the interpolation's noise can make it far too light.", "Coordinates of k are in the reciprocal axes of the conventional cell.", "The remaining notes are on the crystal's structure and ground state.", "r²SCAN can choose the wrong magnetic order, or give one to a crystal that really has none."], "caution": "Some of these results are doubtful; see the notes after them.", "values": {"electron_mass_mₑ": 21, "electron_masses_by_direction_mₑ": {"at 15° from a": 12, "at 15° from the normal to the ab plane": 18, "along b": "over 50"}, "electron_density_of_states_mass_mₑ": 13, "effective_density_of_conduction_states_at_300_K_per_cm3": 1.2e+21, "conduction_bottom_at": "zone-boundary point k = (0.5, 0.5, −0.5)", "distance_to_the_next_conduction_band_of_its_spin_eV": 2.57, "hole_mass_mₑ": 2.3, "hole_masses_by_direction_mₑ": {"along b": 0.78, "at 4° from a": "over 50", "at 4° from the normal to the ab plane": "over 50"}, "hole_density_of_states_mass_mₑ": 6.4, "effective_density_of_valence_states_at_300_K_per_cm3": 4.1e+20, "valence_top_at": "zone-boundary point k = (0.5, 0.5, 0)", "distance_to_the_next_valence_band_of_its_spin_eV": 0.41}, "structure": {"cell": {"a": 6.235, "b": 5.892, "c": 10.496, "beta": 100.73}, "sites": [["K", "2e", 0, 0.1614, 0.25], ["Cu", "2f", 0.5, 0.5007, 0.25], ["H", "4g", 0.072, 0.3371, 0.5941], ["Se", "4g", 0.2977, 0.303, 0.981], ["Cl", "2f", 0.5, 0.9452, 0.25], ["O", "4g", 0.0333, 0.2067, 0.916], ["O", "4g", 0.238, 0.4441, 0.1128], ["O", "4g", 0.317, 0.4719, 0.3818]], "relaxed_in": "r²SCAN", "starting_structure": "a calculated one from the Open Quantum Materials Database"}, "ground_state": {"method": "r²SCAN", "program": "dft", "energy_above_hull_meV_per_atom": 0, "magnetic_order": "antiferromagnetic"}, "notes_on_the_results": {"notes": ["Electrons, whose edge lies at the zone-boundary point k = (0.5, 0.5, −0.5): 11.5 mₑ at 15° from a, 18.2 at 15° from the normal to the ab plane and 1900 along b, with a harmonic mean of 21.1. Their density-of-states mass, with all bands and valleys, is 13.4 mₑ. At the edge's own wavevector, the next band of its spin lies 3.16 eV higher. Among the states within 0.1 eV of the edge, that vertical distance falls to about 2.57 eV.", "The valence band comes within 0.02 eV of its top at the zone-boundary point k = (0.5, 0.5, −0.5) too.", "Holes, whose edge lies at the zone-boundary point k = (0.5, 0.5, 0): 0.78 mₑ along b, 110 at 4° from a and 720 at 4° from the normal to the ab plane, with a harmonic mean of 2.31. Their band comes within 0.02 eV of that edge at the zone-boundary point k = (0.5, 0.5, −0.5), where the gap counts as direct. Their density-of-states mass, with all bands and valleys, is 6.45 mₑ. At the edge's own wavevector, the next band of its spin lies 0.45 eV lower. Among the states within 0.1 eV of the edge, that vertical distance falls to about 0.41 eV.", "The gap of these bands, 1.28 eV, is well under HSE06's, 3.69, but HSE06 can overstate the gaps of such compounds, so either may be the nearer.", "The remaining notes are on the crystal's structure and ground state.", "Without a U, the gap in r²SCAN of a compound with moments on an open d shell can be several times too narrow."], "on_the_method": {"known_error": "We have no test on magnets or on bands as narrow as its electrons', whose masses depend strongly on the functional, and whose real carriers often hop as small polarons."}}, "run_times": {"this_property": ["r²SCAN single point with band energies, 6 runs (26 atoms, 120 k-points, spin-polarised): from 52 s (bands at 53 k-points) to 3.6 min (bands at 320 k-points) on 16 vCPUs (Intel Xeon), summing to 14 min.", "BoltzTraP2, band interpolation and Boltzmann transport (26 atoms, 6 bands, 476 irreducible k-points): 7 s on 4 vCPUs (AMD EPYC).", "Together these used 3.9 vCPU-hours."]}}